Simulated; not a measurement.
{"formula": "Ba2ZnSi2O7", "space_group": "C2/c", "property": "point defect", "of": {"defect": "Pr on Ba's site"}, "method": {"name": "r²SCAN supercell at one k-point, searched from several starting structures in PBEsol, relaxed in VASP, given its energies by single points in our DFT code, corrected for its size, and set against HSE06's band edges, with the 4f electrons of Pr held in the core, as many as Pr³⁺ has", "program": "VASP 6.6.1 for the supercells' structures, with our DFT code for their energies, our DFT code for the band edges and the permittivity, and pydefect 0.10.1 for the correction", "known_error": "This sort of defect wasn't checked systematically, but donors' levels deeper than 0.1 eV were 0.4 eV from measured ones on average, and anion vacancies' 0.6 eV; any level at which the 4f shell of Pr gains or loses an electron is missing, and so is any charge that needs one; formation energies were 0.5 eV off for Schottky and Frenkel pairs, nearly all in halides, and a like calculation of neutral oxygen vacancies was 0.8 eV off. All those tests but the oxygen vacancies' had VASP's energies for the supercells, and not our DFT code's. The cells weren't relaxed again in our DFT code, which would usually change the energies only slightly."}, "notes": ["Charges from +1 to −1 were calculated, in a supercell of 72 atoms whose images lie 9.6 Å apart. There, at one mean-value k-point, away from Γ, VASP relaxed eleven defect structures with PBEsol, and then, with r²SCAN, the best at each charge that the defect held. A relaxation stops, often at its first step in the second functional, once it is predicted to gain under 4 meV more in the first or 8 meV in the second, and that gain is counted. One that runs out of steps may have up to 50 meV left. The size correction (after Kumagai and Oba) uses a static permittivity of 7.6 to 9.8 by axis.", "The competing phases have Pr only as trivalent, so a real phase with another valence could raise the defect's least cost.", "The remaining notes are on the crystal's structure and ground state.", "The gap in r²SCAN is typically 20 to 30% too narrow, by our tests."], "caution": "Some of these results are doubtful; see the notes after them.", "structure": {"cell": {"a": 8.44, "b": 10.74, "c": 8.448, "beta": 111.07}, "sites": [["Ba", "8f", 0.2263, 0.0424, 0.4738], ["Zn", "4e", 0, 0.7416, 0.25], ["Si", "8f", 0.1141, 0.2816, 0.1371], ["O", "4e", 0, 0.3333, 0.25], ["O", "8f", 0.0286, 0.3525, 0.9555], ["O", "8f", 0.1093, 0.1323, 0.1322], ["O", "8f", 0.199, 0.1573, 0.7649]], "relaxed_in": "r²SCAN", "starting_structure": "a measured one from the Crystallography Open Database"}, "values": {"host_band_gap_eV": 5.92, "stable_charges": [1, 0], "further_charges_may_be_stable": true, "transition_levels": [{"charges": "+1/0", "above_valence_band_eV": null, "below_conduction_band_eV": null}], "formation_energy_with_fermi_level_at_valence_band_top_eV": {"+1": -2.88, "0": null}, "formation_energy_with_fermi_level_in_mid_gap_eV": 0.08, "growth_for_these_energies": {"favours_the_defect": "most", "chemical_potentials_from_elements_at_0_K_eV": {"Pr": -4.38, "Ba": -3.55}, "in_equilibrium_with": ["elemental Zn", "solid Pr₂Si₂O₇ from the Materials Project"]}, "unpaired_electrons_outside_4f_shells": {"+1": 0, "0": 1}}, "ground_state": {"method": "r²SCAN", "program": "our DFT code", "energy_above_hull_meV_per_atom": 0, "magnetic_order": "none"}, "notes_on_the_results": {"notes": ["Aligned by the mean electrostatic potential, HSE06's valence-band top lies 0.87 eV below r²SCAN's, and its conduction-band bottom 0.30 eV above r²SCAN's, whose gap is 4.74 eV with the supercell's settings. Unless it is said below, a deep level stays put while those edges move, so its depth changes by that edge's shift.", "The formation energies and levels are from single points in our DFT code with r²SCAN, at the same k-point, on the structures that VASP relaxed: the perfect cell's and the defect's at charges of +1, 0 and −1, and also as the trapped electron distorts it. The elements' energies are our DFT code's too, as the chemical potentials are. The structures, the spins, the orbitals that decide which states count and the relaxation that follows a capture are VASP's. So are r²SCAN's own gap and band edges above. Our DFT code holds the 4f electrons of Pr in the core too, with an f projector that was set by agreement with VASP.", "It isn't known whether the defect can turn negative.", "At a charge of +1, it has 8 O at 2.46 to 2.84 Å, where Ba had 8 O at 2.69 to 2.95 Å. At a charge of 0 the defect has the localised electron. 71% of its orbital is on one Pr, with 9% on one Ba, 4.4 Å away. The Pr's 8 bonds to O, of 2.46 to 2.84 Å, lengthen by between 0.00 and 0.18 Å.", "The following capture's numbers are only for information, and aren't settled, since the energy of one of its two charges isn't. At a charge of 0 the defect can capture a hole from the valence-band top, which frees 4.85 eV. The atoms then move, by 2.5 amu^½ Å in mass-weighted distance, and give 0.97 eV to phonons, so the emission peaks at 3.88 eV. Of that relaxation, 0.41 eV is the correction for the cell's size, mostly for the ions' polarisation beyond it. The motion and its forces are only those within the cell. By the forces that set off that motion, the phonons' mean energy is 61 meV, and so the Huang–Rhys factor is 16. That makes the band 0.57 eV wide at half its height in the cold, and 0.63 eV at 300 K. The two states' parabolas cross 3.9 eV up, which is the classical barrier to capture without light. Any error in HSE06's gap passes into these energies.", "The 4f electrons of Pr are held in the core, so any band edge, level or trapping that they would bring is left out. At a charge of −1 the extra electrons spread widely from each of the search's usual starting structures that settled in PBEsol, whose conduction band lies too low. So four distorted starting structures were relaxed again at a k-point where that band lies 0.38 eV higher. The lowest structure that kept those electrons localised was relaxed in r²SCAN at the usual k-point, and kept them there too.", "At a charge of 0 the electron settles deeply on Pr, whose empty d levels r²SCAN may put far too low, so that charge's energy and levels aren't settled.", "These numbers aren't settled, and are only for information. With the Fermi level at the valence-band top, the formation energy came out at 1.97 eV at a charge of 0. A localised carrier's energy is from an orbital of the distorted cell without it, and moves with its band edge from r²SCAN to HSE06. Counted from the valence-band top, the runs put the level (+1/0) at 4.85 eV.", "With the Fermi level at the valence-band top, the formation energy is 8.90 eV at a charge of −1. By these runs that charge is never stable, and in a larger cell the defect may not keep it.", "O₂ is taken as no richer than at 1000 K and 1 bar, and all else is at 0 K. With the Fermi level less than 2.88 eV above the valence-band top its energy is below zero, so it would form until it had pushed the Fermi level back.", "Only the nearest neighbours are listed, so longer bonds may be left out. HSE06 often makes so wide a gap too narrow, by a few tenths of an eV or, in the widest, by over 2 eV, so levels may lie further from one edge or both than is given, and one just inside the true gap may be missed. The edges' error also passes into the formation energies of charged states, and of those with a shallow or localised carrier."]}, "run_times": {"this_property": ["Our DFT code, r²SCAN single point (24 atoms, 30 k-points): 13 s on 4 vCPUs (AMD EPYC).", "Our DFT code, HSE06 single point with band energies (24 atoms, 18 k-points, bands at 1 k-point): 77 s on 16 vCPUs (AMD EPYC).", "Our DFT code, r²SCAN single point with band energies (24 atoms, 63 k-points, bands at 4 k-points): 9 s on 16 vCPUs (AMD EPYC).", "Our DFT code, r²SCAN DFPT Γ-point phonons, permittivity and Born charges with their ground state (24 atoms, 30 k-points, further k-points of its own for the field's response): 55 s on 16 vCPUs (Intel Xeon).", "pydefect, finite-size charge corrections, 18 runs: 3 to 5 s each on 4 vCPUs (AMD EPYC), summing to 61 s.", "Our DFT code, r²SCAN single point, 4 runs (72 atoms, 1 k-point): from 21 s (charged cell) to 35 s (spin-polarised) on 16 vCPUs (Intel Xeon), summing to 1.8 min.", "Our DFT code, r²SCAN single point (72 atoms, 1 k-point): 26 s on 4 vCPUs (Intel Xeon).", "Our DFT code, r²SCAN single point with band energies (24 atoms, 63 k-points, bands at 13 k-points): 60 s on 4 vCPUs (Intel Xeon).", "Its runs, timed or not, include those on the perfect crystal, and any on an element, but not those behind its hull of competing phases."]}}